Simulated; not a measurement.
{"formula": "CaTeO3·H2O", "space_group": "P2_1/c", "property": "electric field gradients and quadrupole couplings", "method": {"name": "r²SCAN+rVV10", "program": "dft", "known_error": "In our tests on 74 crystals, 83 quadrupole couplings of various elements lay typically 10% from the measured ones, and within 25% four times in five, though small ones can be far off."}, "notes": ["The gradients are for atoms at rest. Vzz is the tensor's principal value of largest size. A coupling is the size of eQVzz/h, for the isotope's tabulated quadrupole moment Q (Stone, IAEA, INDC(NDS)-0833, 2021). A site's number counts its element's sites in the structure's order.", "Spin–orbit coupling is left out, which can move the gradients at and beside Te. In our tests it moved some heavy elements' by next to nothing, and Bi's in Bi₂Se₃ by over half.", "Our tests had no ²H. Where water or a CH₃, NH₃ or NH₄ group turns, a measured coupling is an average, and can be far smaller.", "The remaining notes are on the crystal's structure and ground state.", "The gap in r²SCAN+rVV10 is typically 20 to 30% too narrow, by our tests."], "caution": "Some of these results are doubtful; see the notes after them.", "structure": {"cell": {"a": 7.59, "b": 6.755, "c": 8.042, "beta": 107.66}, "sites": [["Ca", "4e", 0.093, 0.1321, 0.3378], ["H", "4e", 0.2991, 0.068, 0.7006], ["H", "4e", 0.4873, 0.0743, 0.6539], ["Te", "4e", 0.2874, 0.6674, 0.5098], ["O", "4e", 0.0602, 0.6996, 0.9501], ["O", "4e", 0.1893, 0.0368, 0.8492], ["O", "4e", 0.2802, 0.5626, 0.723], ["O", "4e", 0.3516, 0.0807, 0.6017]], "relaxed_in": "r²SCAN+rVV10", "starting_structure": "a guess, made by putting other elements into another crystal's structure, and relaxing or resizing it with learned potentials"}, "values": {"sites": {"Ca": {"Vzz_1e21_V_per_m2": -1.71, "asymmetry": 0.87, "isotope": "43Ca", "quadrupole_coupling_size_MHz": 1.69, "highest_NQR_line_MHz": 0.333}, "H1": {"Vzz_1e21_V_per_m2": 2.83, "asymmetry": 0.14, "isotope": "2H", "quadrupole_coupling_size_MHz": 0.195, "highest_NQR_line_MHz": 0.153}, "H2": {"Vzz_1e21_V_per_m2": 3.09, "asymmetry": 0.14, "isotope": "2H", "quadrupole_coupling_size_MHz": 0.213, "highest_NQR_line_MHz": 0.167}, "Te": {"Vzz_1e21_V_per_m2": -46.1, "asymmetry": 0.08}, "O1": {"Vzz_1e21_V_per_m2": 11.2, "asymmetry": 0.11, "Vzz_axis": "towards a neighbouring Te", "isotope": "17O", "quadrupole_coupling_size_MHz": 6.91, "highest_NQR_line_MHz": 2.07}, "O2": {"Vzz_1e21_V_per_m2": 9.37, "asymmetry": 0.07, "Vzz_axis": "at 65° to the line to its nearest atom, an H", "isotope": "17O", "quadrupole_coupling_size_MHz": 5.8, "highest_NQR_line_MHz": 1.74}, "O3": {"Vzz_1e21_V_per_m2": 9.42, "asymmetry": 0.19, "Vzz_axis": "towards a neighbouring Te", "isotope": "17O", "quadrupole_coupling_size_MHz": 5.83, "highest_NQR_line_MHz": 1.74}, "O4": {"Vzz_1e21_V_per_m2": -11.8, "asymmetry": 0.86, "Vzz_axis": "at 90° to the line to its nearest atom, an H", "isotope": "17O", "quadrupole_coupling_size_MHz": 7.33, "highest_NQR_line_MHz": 1.98}}}, "ground_state": {"method": "r²SCAN+rVV10", "program": "dft", "energy_above_hull_meV_per_atom": 0, "magnetic_order": "none"}, "notes_on_the_results": {"notes": ["By Löwdin's projections, O1's p orbital along the axis of Vzz holds 1.47 electrons, and the two across it 1.79 each on average; O3's p orbital along the axis of Vzz holds 1.49 electrons, and the two across it 1.78 each on average; O4's p orbital along the axis of Vzz holds 1.91 electrons, and the two across it 1.58 each on average. These counts move charge from anions to cations, so they compare only between sites with like neighbours, and to about 0.03 electron. In our tests such counts followed large changes of a gradient, but not always those of about 10%.", "Where the asymmetry is near 1, Vzz's sign and axis say little."]}, "run_times": {"this_property": ["r²SCAN+rVV10 single point with electric field gradients (32 atoms, 96 k-points): 15 s on 16 vCPUs (Intel Xeon).", "r²SCAN+rVV10 single point (32 atoms, 96 k-points): 43 s on 16 vCPUs (Intel Xeon).", "Together these used 15 vCPU-minutes."]}}